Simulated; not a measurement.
{"formula": "SrLa2Pd", "space_group": "Cmcm", "property": "magnetic moments under pressure", "method": {"name": "r²SCAN, from cells of slightly less and more volume with the shape and atoms relaxed, at 0 K", "program": "dft", "known_error": "In our tests of r²SCAN on three strongly magnetic metals, the net moment's fall with pressure was within 12% of the measured one in two of them, but three times too small in YFe₂, and in 29 crystals whose d ln m/d ln V was 1 or more, another meta-GGA found no magnetic order in half, and typically differed by a factor of two in the rest."}, "notes": ["The remaining notes are on the crystal's structure and ground state.", "r²SCAN can give a metal moments that are too large, or that the real one lacks, and can choose the wrong order."], "caution": "Some of these results are doubtful; see the notes after them.", "structure": {"cell": {"a": 4.104, "b": 13.144, "c": 10.413}, "sites": [["Sr", "4c", 0, 0.0771, 0.25], ["La", "8f", 0, 0.3522, 0.068], ["Pd", "4c", 0, 0.7758, 0.25]], "relaxed_in": "r²SCAN", "starting_structure": "a calculated one from the Alexandria database"}, "values": {"log_moment_slope_with_log_volume": 1.53, "hydrostatic_bulk_modulus_GPa": 22.7}, "ground_state": {"method": "r²SCAN", "program": "dft", "energy_above_hull_meV_per_atom": 89, "magnetic_order": "ferromagnetic", "kind_of_order_is_decided_in_this_method": false}, "notes_on_the_results": {"notes": ["With 2% less and more volume (steps of 0.02 in ln V), and the shape and atoms relaxed, in the same magnetic order, the pressure changes by +0.47 and −0.44 GPa, which is a bulk modulus of 22.7 GPa. Each 1% of volume changes a by 0.02%, b by 0.38% and c by 0.61%.", "The integral of the spin density's size, which is 0.35 μB per atom, changes by −3.20% when squeezed and by +2.94% when stretched, so d ln m/d ln V is 1.53. The net moment changes by −0.005 and +0.010 μB per formula unit.", "Its elastic constants didn't settle whether the structure is mechanically stable, and these results are for it with its symmetry kept."]}, "run_times": {"this_property": ["r²SCAN relaxation in a fixed cell, 6 runs (8 atoms, 324 k-points, spin-polarised): from 56 s (1 step) to 2.5 min (5 steps) on 16 vCPUs (Intel Xeon), summing to 9.9 min."]}}